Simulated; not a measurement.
{"formula": "Fr2CeAgI6", "space_group": "Fm-3m", "property": "magnetic ground state among collinear orders", "method": {"name": "r²SCAN+U (U = 1 eV on Ce)", "program": "dft", "known_error": "On oxides and halides of Ce and uranium we have tested it on only two measured magnets, which are too few to give its error."}, "notes": ["The moments are spins alone, and a site's is that within a sphere whose radius is about 0.4 of its atom's shortest bond.", "The values with spin–orbit coupling rest on a further run, with no atom moved and the spins started along c. All the others leave it out. A small change in Ce's spin doesn't show that the coupling matters little.", "Nearly all the compounds of Fr from which the hull is built are copies of like elements' compounds, so a missing competing phase is likelier than usual.", "The electrons with a U may settle in several states, and this is the lowest that a search found in this cell. The moment on Ce is the spin alone, without the orbital moment, which opposes the spin and is usually larger.", "In our tests on UO₂, CeO₂ and CeF₃, the gap in r²SCAN+U was about 1 to 3 eV too narrow (against the measured gaps in Chen and Kaltsoyannis, J. Phys. Chem. C 126, 11426, 2022; Lukens et al., Chemical Science, 2023; and Itoh et al., Journal of Luminescence, 2009)."], "caution": "Some of these results are doubtful; see the notes after them.", "structure": {"cell": {"a": 12.316}, "sites": [["Fr", "8c", 0.25, 0.25, 0.25], ["Ag", "4a", 0, 0, 0], ["Ce", "4b", 0.5, 0.5, 0.5], ["I", "24e", 0.2461, 0, 0]], "relaxed_in": "r²SCAN+U (U = 1 eV on Ce)", "starting_structure": "a guess, made by putting other elements into another crystal's structure, with its cell estimated from like compounds, by learned potentials and a fit to DFT's volumes"}, "values": {"magnetic_order": "ferromagnetic", "kind_of_order_is_decided_in_this_method": false, "net_moment_μB_per_formula_unit": 1.0, "magnetisation_T": 0.025, "site_moments_μB": {"Ce": 1.03}, "with_spin_orbit": {"sizes_of_spin_moments_μB": {"Ce": 1.02}, "net_spin_moment_μB_per_formula_unit": 0.99}, "without_it_on_the_same_k_points": {"sizes_of_spin_moments_μB": {"Ce": 1.03}, "net_spin_moment_μB_per_formula_unit": 1.0}, "list_of_orders": [{"order": "spins opposed in 2/3 of the Ce–Ce pairs at 8.71 Å", "energy_meV_per_magnetic_atom": -0.3}, {"order": "spins opposed in half of the Ce–Ce pairs at 8.71 Å", "energy_meV_per_magnetic_atom": -0.2}, {"order": "parallel spins", "energy_meV_per_magnetic_atom": 0}, {"order": "no moments", "energy_meV_per_magnetic_atom": 986}]}, "ground_state": {"method": "r²SCAN+U", "program": "dft", "energy_above_hull_meV_per_atom": 9}, "notes_on_the_results": {"notes": ["By their coarse meshes of k-points, the list's energies can be several meV off.", "The magnetic order is undecided, since the lowest states are too close to rank with confidence. One of them has opposed spins and no net moment, and the values are for another. The spins lie 8.7 Å or more apart and hardly couple, so they would be paramagnetic at all but the lowest temperatures.", "No state is clearly lower than this one, of those found from four collinear starts. The list's distances and energies, per Ce, are from rougher runs with fewer k-points, on the structure relaxed from parallel spins. With the full k-points, and relaxed only where that promised a gain, the best other state lies 0.2 meV per Ce lower. That is so slight that parallel spins are shown by convention. In the list, the state at +986 is a metal."]}}